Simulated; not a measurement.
{"formula": "Ac2Fe2Ge2C", "space_group": "C2/m", "property": "electric field gradients and quadrupole couplings", "method": {"name": "r²SCAN", "program": "dft", "known_error": "In our tests on 74 crystals, none a known magnet or with a U, 83 quadrupole couplings lay typically 10% from the measured ones, but small ones can be far off, and in four salts with nearly degenerate d orbitals Fe's Mössbauer splittings were mostly 1.6 to 3 times too large."}, "notes": ["The gradients are for atoms at rest. Vzz is the tensor's principal value of largest size. A coupling is the size of eQVzz/h, for the isotope's tabulated quadrupole moment Q (Stone, IAEA, INDC(NDS)-0833, 2021).", "We haven't compared a gradient at Ac with measurement, so the known error doesn't cover it.", "The gradients are those of the magnetic state, whose order, uneven filling of the orbitals or slight distortion can give a site a gradient or an asymmetry that the structure's symmetry forbids. Where it makes a site's atoms differ, the largest is given. An NQR line leaves out the hyperfine field of that order, which would split it.", "The values leave out spin–orbit coupling.", "The remaining notes are on the crystal's structure and ground state.", "r²SCAN puts the magnetic metals Cr, Fe and Co too low in energy beside many of their compounds, so one that has been made can seem unstable, most of all where that element is among its competing phases.", "r²SCAN can give a metal moments that are too large, or that the real one lacks, and can choose the wrong order."], "caution": "Some of these results are doubtful; see the notes after them.", "structure": {"cell": {"a": 11.694, "b": 4.233, "c": 7.466, "beta": 127.91}, "sites": [["Ac", "4i", 0.4467, 0, 0.7025], ["Fe", "4i", 0.1834, 0, 0.0834], ["Ge", "4i", 0.191, 0, 0.7569], ["C", "2a", 0, 0, 0]], "relaxed_in": "r²SCAN", "starting_structure": "a calculated one from the Alexandria database"}, "values": {"sites": {"Ac": {"Vzz_1e21_V_per_m2": -10.0, "asymmetry": 0.94}, "Fe": {"Vzz_1e21_V_per_m2": -4.48, "asymmetry": 0.5}, "Ge": {"Vzz_1e21_V_per_m2": 8.49, "asymmetry": 0.79, "Vzz_axis": "at 66° to its shortest bond (to Fe)", "isotope": "73Ge", "quadrupole_coupling_size_MHz": 40.2, "highest_NQR_line_MHz": 6.36}, "C": {"Vzz_1e21_V_per_m2": -2.44, "asymmetry": 0.12}}}, "ground_state": {"method": "r²SCAN", "program": "dft", "energy_above_hull_meV_per_atom": 34, "magnetic_order": "antiferromagnetic"}, "notes_on_the_results": {"notes": ["By Löwdin's projections, Ge's p orbital along the axis of Vzz holds 0.94 electrons, and the two across it 1.08 each on average. These counts move charge from anions to cations, so they compare only between sites with like neighbours, and to about 0.03 electron. In our tests an imbalance of under 0.2 electron followed the gradient poorly.", "At Ac, Fe and C, a coarser mesh of k-points may change the gradient by up to a quarter, or by 0.04 × 10²¹ V/m² where it is small.", "Where the asymmetry is near 1, Vzz's sign and axis say little.", "The remaining notes are on the crystal's structure and ground state.", "In its magnetic order, a distortion strains the crystal by up to 0.5% and shifts atoms by up to 0.04 Å, which is averaged out in the structure that is given."]}, "run_times": {"this_property": ["r²SCAN single point with electric field gradients, 2 runs (14 atoms, spin-polarised): 2.1 min (320 k-points) and 3.9 min (720 k-points) on 16 vCPUs (Intel Xeon).", "r²SCAN single point (14 atoms, 384 k-points, spin-polarised): 3.0 min on 16 vCPUs (Intel Xeon).", "Together these used 2.4 vCPU-hours."]}}